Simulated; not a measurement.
{"formula": "Ta2Ni3Si", "space_group": "P6_3/mmc", "property": "relaxed structure and formation energy", "method": {"name": "r²SCAN", "program": "dft", "known_error": "On magnetic metals in our tests, it missed measured formation enthalpies by 0.08 eV per atom and volumes by 2% on average. Its competing phases and elements may have used any of our builds. Put on one zero, their energies agreed within 0.13 meV per atom in nine of ten, but about one magnetic run in fifty ended in another state."}, "notes": ["A learned potential took the relaxation's first steps, and DFT finished it. No distortion of lower symmetry was looked for, except any that an order of spins or orbitals brings, so the crystal may be unstable against one.", "The values with spin–orbit coupling rest on a further run, with no atom moved and the spins started along c. All the others leave it out.", "The hull is built from a list of measured and predicted phases of these elements, in the same method. Most of those were relaxed by a learned potential and then loosely by DFT, which in a few left the potential's cell as it was.", "In our tests the cohesive energies of 22 transition metals missed by 0.4 eV per atom on average, and a compound carries its elements' errors in proportion.", "The states at the Fermi level are averaged over about 0.1 eV.", "The formation energy is relative to bcc Ta, ferromagnetic fcc Ni and diamond Si.", "Our list of phases has no other structure of this formula, so none was compared.", "The relaxed crystal is itself among the listed phases, one from the Materials Project.", "r²SCAN can give a metal moments that are too large, or that the real one lacks, and can choose the wrong order."], "values": {"formation_energy_eV_per_atom": -0.508, "energy_above_hull_meV_per_atom": 19, "cohesive_energy_eV_per_atom": 6.26, "band_gap_eV": 0.0, "states_at_fermi_level_per_eV_per_atom": 0.58, "unenhanced_sommerfeld_coefficient_mJ_per_K2_per_mol_of_atoms": 1.37, "density_g_per_cm3": 12.21, "volume_Å3_per_atom": 12.83, "magnetic_order": "ferromagnetic", "kind_of_order_is_decided_in_this_method": true, "net_moment_μB_per_formula_unit": 2.88, "formation_energy_with_spin_orbit_eV_per_atom": -0.508, "band_gap_with_spin_orbit_eV": 0.0, "states_at_fermi_level_with_spin_orbit_per_eV_per_atom": 0.6, "dimensions_of_bonding": 3, "is_polar": false, "nearest_neighbours_Å": {"Ni–Si": 2.37, "Ta–Ni": 2.75}, "neighbours": {"Ta": "9 Ni (3 at 2.75 and 6 at 2.81 Å), 3 Si at 2.83 Å and 4 Ta (1 at 2.86 and 3 at 2.95 Å)", "Ni": "2 Si at 2.37 Å, 4 Ni (2 at 2.39 and 2 at 2.44 Å) and 6 Ta (2 at 2.75 and 4 at 2.81 Å) [icosahedron]", "Si": "6 Ni at 2.37 Å and 6 Ta at 2.83 Å [icosahedron]"}, "shortest_distances_of_other_pairs_Å": {"Si–Si": 3.81}, "lowest_mixture_of_other_formulas": [{"formula": "Ta6Ni16Si7", "space_group": "Fm-3m", "share_of_atoms": 0.516, "formation_energy_eV_per_atom": -0.626, "structure_is_from": "the Materials Project"}, {"formula": "Ta4NiSi", "space_group": "I422", "share_of_atoms": 0.253, "formation_energy_eV_per_atom": -0.495, "structure_is_from": "OQMD"}, {"formula": "TaNi3", "space_group": "I4/mmm", "share_of_atoms": 0.231, "formation_energy_eV_per_atom": -0.341, "structure_is_from": "the Materials Project"}], "energy_above_that_mixture_meV_per_atom": 19}, "structure": {"cell": {"a": 4.832, "c": 7.614}, "sites": [["Ta", "4f", "1/3", "2/3", 0.0623], ["Ni", "6h", 0.8313, 0.6626, 0.25], ["Si", "2a", 0, 0, 0]], "relaxed_in": "r²SCAN", "before_relaxation": {"source": "a calculated one from the Materials Project", "space_group": "P6_3/mmc", "cell": {"a": 4.853, "c": 7.669}, "sites": [["Ta", "4f", "1/3", "2/3", 0.0576], ["Ni", "6h", 0.8315, 0.663, 0.25], ["Si", "2a", 0, 0, 0]]}}, "run_times": {"relaxation_and_ground_state": ["The learned potential PET-OMat, first guess at the structure, which DFT may not use (12 atoms): 13 s on 4 vCPUs (AMD EPYC).", "r²SCAN single point, 13 runs: from 5 s (12 atoms, 320 k-points, light settings) to 8.3 min (24 atoms, 300 k-points, spin-polarised) on 4 vCPUs, summing to 19 min.", "r²SCAN single point, 4 runs (spin-polarised): from 7 s (12 atoms, 700 k-points) to 36 s (12 atoms, 320 k-points, light settings) on 16 vCPUs, summing to 88 s.", "r²SCAN relaxation, 2 runs (spin-polarised, 5 steps): 19 s (12 atoms, 320 k-points) and 69 s (24 atoms, 128 k-points) on 4 vCPUs (Intel Xeon 6975P-C).", "r²SCAN relaxation (24 atoms, 400 k-points, spin-polarised, 5 steps): 45 s on 16 vCPUs (Intel Xeon).", "r²SCAN single point (12 atoms, 320 k-points, spin-polarised, light settings): 9.2 min on 4 vCPUs (Intel Xeon Platinum 8375C).", "r²SCAN single point with band energies (12 atoms, 800 k-points, bands at 138 k-points, spin-polarised): 40 s on 4 vCPUs (AMD EPYC 9R45).", "r²SCAN single point with density of states (12 atoms, 144 k-points, 1,152-point k-mesh for the density of states, spin-polarised): 23 s on 4 vCPUs (Intel Xeon 6975P-C).", "r²SCAN+SOC single point with density of states (12 atoms, 144 k-points, 1,152-point k-mesh for the density of states): 3.0 min on 4 vCPUs (Intel Xeon Platinum 8175M).", "Together these used 2.8 vCPU-hours."]}}